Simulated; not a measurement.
{"formula": "C8H4Br6", "space_group": "C2/c", "property": "band gap under pressure", "method": {"name": "r²SCAN+rVV10, from cells of slightly less and more volume with the shape and atoms relaxed, at 0 K", "program": "dft", "known_error": "In our tests of r²SCAN on nine mostly stiff crystals without moments, the gap's dE/d ln V was on average 1.0 eV from the measured one and its dE/dP 7 meV per GPa, though a soft crystal's error per GPa can be many times that."}, "notes": ["Its molecules, chains or layers are only weakly bound to one another, so the modulus, and any slope per GPa, is rough.", "The remaining notes are on the crystal's structure and ground state.", "In a crystal of molecules, the gap in r²SCAN+rVV10 was typically 35 to 45% narrower than by G₀W₀ in our tests."], "values": {"gap_slope_with_pressure_meV_per_GPa": -142, "gap_slope_with_log_volume_eV": 1.7, "least_direct_gap_slope_with_log_volume_eV": 1.61, "hydrostatic_bulk_modulus_GPa": 12.0}, "structure": {"cell": {"a": 10.139, "b": 6.469, "c": 19.124, "beta": 102.54}, "sites": [["C", "8f", 0.0492, 0.1183, 0.0618], ["C", "8f", 0.0506, 0.1966, 0.494], ["C", "8f", 0.0994, 0.0798, 0.5548], ["C", "8f", 0.1081, 0.2482, 0.1262], ["H", "8f", 0.0913, 0.35, 0.4904], ["H", "8f", 0.1769, 0.145, 0.597], ["Br", "8f", 0.0149, 0.4617, 0.3548], ["Br", "8f", 0.1641, 0.0838, 0.213], ["Br", "8f", 0.229, 0.1091, 0.8934]], "relaxed_in": "r²SCAN+rVV10", "starting_structure": "a measured one from the Crystallography Open Database"}, "ground_state": {"method": "r²SCAN+rVV10", "program": "dft", "energy_above_hull_meV_per_atom": 214, "band_gap_eV": 3.21, "magnetic_order": "none"}, "notes_on_the_results": {"notes": ["With 2% less and more volume (steps of 0.02 in ln V), and the shape and atoms relaxed, the pressure changes by +0.26 and −0.22 GPa, which is a bulk modulus of 12.0 GPa. Each 1% of volume changes a by 0.30%, b by 0.47% and c by 0.29%, and the angles too.", "The r²SCAN+rVV10 gap changes by −34 meV when squeezed and by +34 meV when stretched, so dE/d ln V is 1.70 eV and dE/dP is −142.3 meV per GPa.", "The least direct gap changes by −32 meV when squeezed and by +32 meV when stretched, so its dE/d ln V is 1.61 eV and its dE/dP is −134.3 meV per GPa."]}, "run_times": {"this_property": ["r²SCAN+rVV10 relaxation in a fixed cell, 9 runs (36 atoms, 72 k-points): from 13 s (1 step) to 73 s (6 steps) on 16 vCPUs (Intel Xeon), summing to 5.4 min.", "r²SCAN+rVV10 single point with band energies, 3 runs (36 atoms, 15 k-points, bands at 38 k-points): 15 to 16 s each on 16 vCPUs (Intel Xeon), summing to 46 s.", "Together these used 99 vCPU-minutes."]}}